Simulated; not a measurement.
{"case": "Se in place of Ge or Si at the interface of Ge on Si(111)", "method": "The results below are calculated by density functional theory, and not measured. Each follows the name of its functional. The learned potential PET-MAD relaxed 172 starting structures. From its lowest and displacements of the best, r²SCAN in our DFT code (PAW, 500 eV, Gaussian smearing of 0.1 eV) relaxed 22 to 0.02 eV/Å on a shifted 3×3 k-mesh, and gave the listed sites' values on 9×9. The cell keeps the clean superlattice's size. HSE06, also in our DFT code, ran on the whole cell at r²SCAN's structures. Its value is its difference from r²SCAN on 3×3, added to r²SCAN's. Taking that on 2×2 instead moves the energies and shifts that are given by up to 0.01 eV. Band edges are the bulk crystal's in the same functional, placed in the cell by the potential at its atoms. A site has spin only where a moment is given. Nothing has spin–orbit coupling.", "check_against_measurements": "Eight partition energies, of B, P and As between Si or Ge and SiGe and of Be and Zn at junctions on GaAs and InP, were compared with values worked out from measured concentrations, after scaling to the measured alloy where that differed. r²SCAN had the preferred side right in all eight and missed them by 0.05 eV (root mean square), and HSE06 by 0.07 eV, against 0.12 eV for guessing no preference. Arsenic was tested only against Ge, and the values on Si are means over two ordered alloys, of which that with 25% Ge gave P no preference. No measurement tested the segregation energies to the interface itself, the shifts, the offsets, any interstitial, any other dopant or host, or any other sort of junction.", "numerical_checks": "In 13 cases at such junctions, r²SCAN single points in VASP came within 0.02 eV of our DFT code's for one segregation energy each and any shift, and a finer k-mesh moved those by up to 0.02 eV. A longer search found no lower site for that energy. In eight more, with Li, Na, Cu, Br, Tl, Pb, Sc and Cd, r²SCAN in VASP came within 0.03 eV.", "limits": "This is one ordered interface at 0 K, with one dopant atom in each cell. It has no steps, dislocations, vacancies, clusters or second phases, which can dominate a real sample, and nothing tests whether so much of the dopant would dissolve.", "interface": "Calculated figures here are r²SCAN's, unless another method is named. The cell is a coherent (111) superlattice of 28 Å of Si and 30 Å of Ge, in the diamond structure, at r²SCAN's lattice constant of Si (a = 5.444 Å). The Ge is compressed by 4.1% in the plane. The interfaces lie between bilayers. In r²SCAN the clean cell has a gap of only 0.11 eV on a k-mesh through Γ, so a small shift of the bands can move charge between the layers. The atoms and the period were relaxed in r²SCAN from the ideal lattice's sites. No intermixed or stepped interface was tried, and there are no dislocations.", "definitions": "The segregation energy is that of the cell with Se on the lowest site found at the interface, less that with it on the lowest found in one side's interior, both in place of Ge or Si. It is negative where the dopant prefers the interface, which reaches from about 4.5 Å under the boundary to 3.3 Å over it. The boundary is the height at which Si, below, meets Ge. The energies in sites count from that lowest site at the interface. Every cell is neutral and has one dopant, so in an interior too the dopants form a sheet. Its carriers can pass to the other side, 1 to 2 nm away, so that reference isn't a bulk crystal's at a set Fermi level. The shift is the rise that the dopant gives to the bands of Ge against those of Si, from the electrostatic potential at each side's deep atoms, followed along its slope to the boundary. Only one of the cell's two interfaces is doped. An offset is the edge of Ge less that of Si. Se was also tried as an interstitial, with DFT only where the potential put that near the lowest. Sites that replace different atoms are compared at the chemical potentials that the crystals Si and Ge set.", "warnings": ["There is no value at a lower density, so how far the results are from a lone dopant's is untested.", "Some of these results are doubtful; see the notes after them."], "dopant_density_in_1e14_per_cm2": 1.95, "segregation_energy_eV": {"from the interior of Si": {"r2SCAN": 0.02, "HSE06": 0.02}, "from the interior of Ge": {"r2SCAN": -0.18, "HSE06": -0.16}}, "band_offset_shift_eV": {"r2SCAN": null, "HSE06": null}, "lowest_site_at_the_interface": {"relaxed_in": "r2SCAN", "place": "the third atomic layer of Si", "sort": "in place of Si", "height_over_the_boundary_A": -4.3, "neighbours": "4 Si at 2.43 to 2.62 Å", "replaces_atom": 61}, "partition_energy_eV": {"inside Ge less inside Si": {"r2SCAN": 0.2, "HSE06": 0.18}}, "band_offsets_eV": {"r2SCAN": {"clean": {"valence": 0.84, "conduction": 0.27}}, "HSE06": {"clean": {"valence": 0.95, "conduction": 0.35}}}, "sites": [{"relaxed_in": "r2SCAN", "place": "the interior of Si", "sort": "in place of Si", "height_over_the_boundary_A": -14.6, "neighbours": "4 Si at 2.43 to 2.62 Å", "replaces_atom": 33, "counts_as_the_interface": false, "energy_eV": {"r2SCAN": -0.02, "HSE06": -0.02}}, {"relaxed_in": "r2SCAN", "place": "the sixth atomic layer of Si", "sort": "in place of Si", "height_over_the_boundary_A": -8.3, "neighbours": "4 Si at 2.43 to 2.62 Å", "replaces_atom": 49, "counts_as_the_interface": false, "energy_eV": {"r2SCAN": -0.02}}, {"relaxed_in": "r2SCAN", "place": "the third atomic layer of Si", "sort": "in place of Si", "height_over_the_boundary_A": -4.3, "neighbours": "4 Si at 2.43 to 2.62 Å", "replaces_atom": 61, "counts_as_the_interface": true, "energy_eV": {"r2SCAN": 0.0, "HSE06": 0.0}, "band_offset_shift_eV": {"r2SCAN": null, "HSE06": null}}, {"relaxed_in": "r2SCAN", "place": "the second atomic layer of Si", "sort": "in place of Si", "height_over_the_boundary_A": -2.0, "neighbours": "4 Si at 2.41 to 2.63 Å", "replaces_atom": 65, "counts_as_the_interface": true, "energy_eV": {"r2SCAN": 0.03, "HSE06": 0.02}, "band_offset_shift_eV": {"r2SCAN": null, "HSE06": null}}, {"relaxed_in": "r2SCAN", "place": "the first atomic layer of Si", "sort": "in place of Si", "height_over_the_boundary_A": -1.2, "neighbours": "3 Si at 2.56 to 2.57 Å and 1 Ge at 2.59 Å", "replaces_atom": 69, "counts_as_the_interface": true, "energy_eV": {"r2SCAN": 0.07}, "band_offset_shift_eV": {"r2SCAN": null}}, {"relaxed_in": "r2SCAN", "place": "the first atomic layer of Ge", "sort": "in place of Ge", "height_over_the_boundary_A": 1.0, "neighbours": "1 Si at 2.38 Å and 3 Ge at 2.63 to 2.66 Å", "replaces_atom": 73, "counts_as_the_interface": true, "energy_eV": {"r2SCAN": 0.09}, "band_offset_shift_eV": {"r2SCAN": null}}, {"relaxed_in": "r2SCAN", "place": "the interior of Ge", "sort": "in place of Ge", "height_over_the_boundary_A": 14.3, "neighbours": "4 Ge at 2.53 to 2.65 Å", "replaces_atom": 105, "counts_as_the_interface": false, "energy_eV": {"r2SCAN": 0.18, "HSE06": 0.16}}], "change_in_an_electrons_potential_energy": {"about": "In r²SCAN, with the dopant on that lowest site: the median over the other atoms in slices of 4 Å, against the deep atoms of Si.", "height_over_the_boundary_A": [-27, -22, -17, -14, -10, -6, -2, 2, 6, 10, 14, 18, 22, 26, 29], "eV": [0.02, 0.04, 0.05, 0.03, -0.03, -0.22, -0.25, -0.19, -0.15, -0.1, -0.07, -0.04, -0.02, -0.01, 0.01]}, "why_null": ["For r²SCAN's shift, HSE06's shift and a shift in sites: the doped cell has a partly filled band or bent bands, so that the shift depends on where it's read."], "structures": {"about": "Cartesian positions in Å, both relaxed in r²SCAN. The doped one has the lowest site at the interface, and began from PET-MAD's relaxed structure. Atoms count from 1.", "cell": [[7.6995, 0.0, 0.0], [-3.8497, 6.668, 0.0], [0.0, 0.0, 58.1917]], "boundary_z": 27.82, "clean": ["Si 0.001 -0.001 0.702", "Si -1.924 3.333 0.703", "Si 3.851 0.000 0.702", "Si 1.926 3.333 0.702", "Si 0.001 2.222 1.483", "Si -1.924 5.556 1.483", "Si 3.851 2.222 1.483", "Si 1.926 5.556 1.483", "Si 0.001 2.222 3.841", "Si -1.924 5.556 3.841", "Si 3.850 2.222 3.841", "Si 1.925 5.556 3.841", "Si 1.926 1.111 4.627", "Si 0.001 4.445 4.627", "Si 5.775 1.111 4.627", "Si 3.850 4.445 4.627", "Si 1.925 1.111 6.984", "Si 0.000 4.445 6.984", "Si 5.774 1.111 6.983", "Si 3.850 4.445 6.983", "Si 0.000 0.000 7.769", "Si -1.925 3.334 7.769", "Si 3.850 0.000 7.769", "Si 1.925 3.334 7.769", "Si -0.001 0.000 10.125", "Si -1.926 3.334 10.125", "Si 3.849 0.000 10.125", "Si 1.924 3.334 10.125", "Si 0.000 2.223 10.910", "Si -1.925 5.557 10.911", "Si 3.849 2.223 10.911", "Si 1.924 5.557 10.911", "Si -0.001 2.223 13.267", "Si -1.926 5.557 13.267", "Si 3.848 2.223 13.267", "Si 1.924 5.557 13.267", "Si 1.924 1.112 14.052", "Si -0.001 4.446 14.052", "Si 5.774 1.112 14.052", "Si 3.849 4.446 14.052", "Si 1.923 1.112 16.409", "Si -0.002 4.446 16.409", "Si 5.773 1.112 16.409", "Si 3.848 4.446 16.409", "Si -0.001 0.001 17.194", "Si -1.926 3.335 17.194", "Si 3.848 0.001 17.194", "Si 1.923 3.335 17.194", "Si -0.002 0.001 19.551", "Si -1.927 3.335 19.551", "Si 3.848 0.001 19.551", "Si 1.923 3.335 19.551", "Si -0.002 2.224 20.336", "Si -1.927 5.558 20.336", "Si 3.848 2.224 20.336", "Si 1.923 5.558 20.336", "Si -0.003 2.224 22.693", "Si -1.928 5.558 22.693", "Si 3.847 2.224 22.693", "Si 1.922 5.558 22.693", "Si 1.922 1.113 23.478", "Si -0.002 4.447 23.478", "Si 5.772 1.113 23.478", "Si 3.847 4.447 23.478", "Si 1.922 1.113 25.837", "Si -0.003 4.447 25.837", "Si 5.772 1.113 25.837", "Si 3.847 4.447 25.837", "Si -0.003 0.001 26.617", "Si -1.927 3.335 26.617", "Si 3.847 0.002 26.617", "Si 1.922 3.335 26.617", "Ge -0.003 0.001 29.015", "Ge -1.927 3.336 29.015", "Ge 3.847 0.002 29.015", "Ge 1.922 3.335 29.015", "Ge -0.002 2.224 29.899", "Ge -1.927 5.558 29.899", "Ge 3.847 2.224 29.899", "Ge 1.922 5.558 29.899", "Ge -0.003 2.223 32.340", "Ge -1.928 5.557 32.340", "Ge 3.847 2.224 32.340", "Ge 1.922 5.558 32.340", "Ge 1.923 1.112 33.221", "Ge -0.002 4.446 33.221", "Ge 5.772 1.112 33.221", "Ge 3.847 4.446 33.221", "Ge 1.923 1.112 35.664", "Ge -0.002 4.446 35.665", "Ge 5.772 1.112 35.664", "Ge 3.847 4.446 35.664", "Ge -0.002 0.001 36.546", "Ge -1.927 3.335 36.546", "Ge 3.848 0.001 36.546", "Ge 1.923 3.334 36.546", "Ge -0.002 0.001 38.989", "Ge -1.926 3.334 38.990", "Ge 3.848 0.000 38.990", "Ge 1.924 3.334 38.990", "Ge -0.001 2.223 39.871", "Ge -1.926 5.557 39.871", "Ge 3.849 2.223 39.871", "Ge 1.924 5.557 39.871", "Ge -0.001 2.222 42.315", "Ge -1.926 5.557 42.315", "Ge 3.849 2.223 42.315", "Ge 1.924 5.556 42.315", "Ge 1.925 1.111 43.196", "Ge -0.001 4.445 43.196", "Ge 5.774 1.111 43.196", "Ge 3.849 4.445 43.196", "Ge 1.925 1.111 45.640", "Ge 0.000 4.445 45.640", "Ge 5.775 1.111 45.640", "Ge 3.850 4.445 45.640", "Ge 0.000 -0.001 46.521", "Ge -1.925 3.333 46.522", "Ge 3.850 -0.001 46.521", "Ge 1.925 3.334 46.522", "Ge 0.001 -0.001 48.965", "Ge -1.924 3.333 48.965", "Ge 3.850 -0.001 48.965", "Ge 1.925 3.333 48.965", "Ge 0.001 2.222 49.847", "Ge -1.924 5.556 49.847", "Ge 3.851 2.221 49.847", "Ge 1.926 5.556 49.847", "Ge 0.001 2.222 52.290", "Ge -1.924 5.556 52.290", "Ge 3.850 2.222 52.290", "Ge 1.926 5.556 52.290", "Ge 1.926 1.110 53.171", "Ge 0.001 4.444 53.171", "Ge 5.776 1.111 53.171", "Ge 3.851 4.444 53.171", "Ge 1.926 1.111 55.612", "Ge 0.001 4.445 55.612", "Ge 5.775 1.111 55.612", "Ge 3.851 4.445 55.612", "Ge 0.001 -0.001 56.497", "Ge -1.924 3.333 56.497", "Ge 3.851 -0.001 56.497", "Ge 1.926 3.333 56.497"], "doped": ["Si 0.016 -0.018 0.708", "Si -1.909 3.316 0.707", "Si 3.866 -0.018 0.707", "Si 1.941 3.316 0.708", "Si 0.016 2.205 1.486", "Si -1.909 5.539 1.486", "Si 3.866 2.205 1.486", "Si 1.941 5.539 1.487", "Si 0.015 2.206 3.843", "Si -1.909 5.539 3.843", "Si 3.866 2.206 3.843", "Si 1.940 5.540 3.844", "Si 1.941 1.094 4.625", "Si 0.016 4.428 4.628", "Si 5.791 1.094 4.628", "Si 3.866 4.428 4.627", "Si 1.941 1.095 6.979", "Si 0.015 4.429 6.984", "Si 5.790 1.095 6.983", "Si 3.866 4.429 6.983", "Si 0.017 -0.016 7.765", "Si -1.909 3.318 7.768", "Si 3.865 -0.016 7.765", "Si 1.941 3.316 7.765", "Si 0.018 -0.014 10.120", "Si -1.909 3.318 10.125", "Si 3.865 -0.015 10.120", "Si 1.941 3.316 10.120", "Si 0.017 2.207 10.907", "Si -1.908 5.541 10.907", "Si 3.866 2.206 10.907", "Si 1.942 5.541 10.895", "Si 0.018 2.207 13.264", "Si -1.907 5.542 13.264", "Si 3.867 2.206 13.264", "Si 1.944 5.540 13.246", "Si 1.943 1.095 14.050", "Si 0.025 4.433 14.038", "Si 5.793 1.089 14.039", "Si 3.864 4.432 14.040", "Si 1.944 1.095 16.408", "Si 0.027 4.433 16.392", "Si 5.794 1.088 16.392", "Si 3.867 4.431 16.395", "Si 0.019 -0.018 17.190", "Si -1.899 3.316 17.140", "Si 3.870 -0.017 17.190", "Si 1.946 3.319 17.190", "Si 0.020 -0.019 19.550", "Si -1.899 3.316 19.495", "Si 3.866 -0.015 19.552", "Si 1.947 3.316 19.551", "Si 0.012 2.209 20.318", "Si -1.906 5.522 20.315", "Si 3.888 2.216 20.311", "Si 1.943 5.540 20.329", "Si -0.156 2.303 22.647", "Si -1.916 5.305 22.639", "Si 4.085 2.338 22.632", "Si 1.934 5.542 22.685", "Se 1.960 1.090 23.519", "Si 0.036 4.433 23.522", "Si 5.798 1.070 23.523", "Si 3.837 4.447 23.529", "Si 1.937 1.091 25.952", "Si 0.014 4.424 25.871", "Si 5.790 1.093 25.872", "Si 3.864 4.425 25.876", "Si 0.005 -0.025 26.654", "Si -1.910 3.314 26.648", "Si 3.874 -0.026 26.650", "Si 1.939 3.323 26.653", "Ge 0.017 -0.019 29.051", "Ge -1.907 3.313 29.043", "Ge 3.863 -0.019 29.048", "Ge 1.941 3.309 29.051", "Ge 0.015 2.202 29.933", "Ge -1.909 5.533 29.931", "Ge 3.869 2.202 29.930", "Ge 1.940 5.535 29.933", "Ge 0.018 2.201 32.372", "Ge -1.907 5.534 32.370", "Ge 3.869 2.202 32.370", "Ge 1.943 5.535 32.373", "Ge 1.944 1.090 33.248", "Ge 0.018 4.424 33.251", "Ge 5.793 1.089 33.251", "Ge 3.868 4.423 33.251", "Ge 1.943 1.090 35.691", "Ge 0.017 4.424 35.693", "Ge 5.792 1.090 35.693", "Ge 3.868 4.424 35.693", "Ge 0.018 -0.021 36.571", "Ge -1.907 3.312 36.573", "Ge 3.868 -0.021 36.572", "Ge 1.943 3.312 36.571", "Ge 0.018 -0.020 39.014", "Ge -1.908 3.313 39.015", "Ge 3.867 -0.020 39.014", "Ge 1.942 3.313 39.014", "Ge 0.018 2.202 39.894", "Ge -1.907 5.536 39.894", "Ge 3.868 2.202 39.894", "Ge 1.943 5.536 39.893", "Ge 0.017 2.202 42.336", "Ge -1.907 5.537 42.336", "Ge 3.867 2.202 42.336", "Ge 1.942 5.537 42.336", "Ge 1.943 1.091 43.216", "Ge 0.018 4.425 43.215", "Ge 5.793 1.091 43.215", "Ge 3.868 4.425 43.215", "Ge 1.942 1.092 45.658", "Ge 0.017 4.426 45.658", "Ge 5.792 1.092 45.658", "Ge 3.867 4.426 45.658", "Ge 0.018 -0.020 46.537", "Ge -1.907 3.314 46.537", "Ge 3.868 -0.020 46.537", "Ge 1.943 3.314 46.537", "Ge 0.017 -0.019 48.980", "Ge -1.908 3.315 48.980", "Ge 3.867 -0.019 48.980", "Ge 1.942 3.315 48.980", "Ge 0.018 2.203 49.859", "Ge -1.907 5.537 49.859", "Ge 3.867 2.203 49.859", "Ge 1.942 5.537 49.859", "Ge 0.017 2.204 52.301", "Ge -1.908 5.538 52.301", "Ge 3.866 2.204 52.301", "Ge 1.942 5.538 52.301", "Ge 1.942 1.093 53.180", "Ge 0.017 4.427 53.180", "Ge 5.792 1.092 53.180", "Ge 3.867 4.427 53.180", "Ge 1.941 1.093 55.620", "Ge 0.016 4.427 55.620", "Ge 5.791 1.093 55.620", "Ge 3.866 4.427 55.620", "Ge 0.016 -0.018 56.503", "Ge -1.908 3.316 56.502", "Ge 3.866 -0.018 56.503", "Ge 1.941 3.316 56.503"]}, "notes_on_the_results": {"warnings": ["A form of the main sites' sort that r²SCAN puts up to 0.3 eV lower was set aside, in which an atom beside Se bonds to one beside its copy in the next cell. Where such forms were tried in a wider cell of bulk-like Si, they didn't survive."]}, "run_times": ["r²SCAN relaxation in our DFT code, 23 runs (144 to 145 atoms): 101 to 781 s each on 16 vCPUs (AMD EPYC).", "search of the dopant's sites with the learned potential PET-MAD (144 atoms): 345 s on 16 vCPUs (AMD EPYC).", "r²SCAN single point in our DFT code, 19 runs (2 to 144 atoms): 4 to 460 s each on 16 vCPUs (AMD EPYC, Intel Xeon).", "r²SCAN single point in our DFT code, 8 runs (144 atoms): 234 to 450 s each on 32 vCPUs (AMD EPYC).", "HSE06 single point in our DFT code (144 atoms): 297 s on 60 vCPUs (Intel Xeon).", "HSE06 single point in our DFT code, 4 runs (144 atoms): 262 to 390 s each on 32 vCPUs (AMD EPYC).", "HSE06 single point in our DFT code, 7 runs (2 to 144 atoms): 5 to 274 s each on 16 vCPUs (AMD EPYC).", "r²SCAN band edges of a bulk crystal in our DFT code, 4 runs (2 atoms): 3 to 5 s each on 16 vCPUs (AMD EPYC).", "HSE06 band edges of a bulk crystal in our DFT code, 2 runs (2 atoms): 6 to 8 s each on 16 vCPUs (AMD EPYC)."]}